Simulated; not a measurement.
{"formula": "Li2SrCu2N2", "space_group": "I4_1/amd", "property": "effective masses", "method": {"name": "r²SCAN without spin–orbit coupling or phonons, as the bare bands' conductivity masses, averaged over each edge's carriers at 300 K", "program": "The DFT code and BoltzTraP2 26.3.1"}, "notes": ["A carrier's mass is the harmonic mean over directions.", "The distance to the next band is the least at one k-point, among the states within 0.1 eV of the edge.", "Values are capped at 50 mₑ. A heavier mass is only rough, and the interpolation's noise can make it far too light.", "Coordinates of k are in the reciprocal axes of the conventional cell."], "caution": "Some of these results are doubtful; see the notes after them.", "structure": {"origin_choice": 2, "cell": {"a": 3.681, "c": 27.804}, "sites": [["Li", "8e", 0, 0.25, 0.7722], ["Sr", "4a", 0, 0.75, 0.125], ["Cu", "8e", 0, 0.25, 0.3036], ["N", "8e", 0, 0.25, 0.0555]], "relaxed_in": "r²SCAN", "starting_structure": "a calculated one, made by putting other elements into a structure from the Materials Project or the Crystallography Open Database and relaxing it with the learned potential PET-OMat"}, "values": {"electron_mass_mₑ": 0.29, "electron_masses_by_direction_mₑ": {"in the ab plane": 0.2, "along c": "over 50"}, "electron_density_of_states_mass_mₑ": 1.1, "effective_density_of_conduction_states_at_300_K_per_cm3": 2.8e+19, "conduction_bottom_at": "zone-boundary point k = (0.5, 0.5, 0)", "distance_to_the_next_conduction_band_eV": 0.0, "hole_mass_mₑ": 1.6, "hole_masses_by_direction_mₑ": {"in the ab plane": 1.1, "along c": "over 50"}, "hole_density_of_states_mass_mₑ": 4.2, "effective_density_of_valence_states_at_300_K_per_cm3": 2.2e+20, "valence_top_at": "zone-boundary point k = (0.5, 0, 0.5)", "distance_to_the_next_valence_band_eV": 0.06}, "ground_state": {"method": "r²SCAN", "program": "dft", "energy_above_hull_meV_per_atom": 2, "magnetic_order": "none"}, "notes_on_the_results": {"notes": ["Electrons, whose edge lies at the zone-boundary point k = (0.5, 0.5, 0): 0.20 mₑ in the ab plane and 270 along c, with a harmonic mean of 0.29. Their density-of-states mass, with all bands and valleys, is 1.07 mₑ. Two bands meet at the edge, to within 5 meV.", "Holes, whose edge lies at the zone-boundary point k = (0.5, 0, 0.5): 1.06 mₑ in the ab plane and over 15000 along c, with a harmonic mean of 1.58. Their density-of-states mass, with all bands and valleys, is 4.22 mₑ. At the edge's own wavevector, the next band lies 0.20 eV lower. Among the states within 0.1 eV of the edge, that vertical distance falls to about 0.06 eV.", "The gap of these bands, 0.14 eV, is well under HSE06's with spin–orbit coupling, 0.90, so a light band's mass is probably too light.", "The remaining notes are on the crystal's structure and ground state.", "In r²SCAN, a gap as narrow as this crystal's is often half the real one, or less."], "on_the_method": {"known_error": "These bands' gap is far from HSE06's, which our tests don't cover, and a light band's mass can then be off by a factor of two or more."}}, "run_times": {"this_property": ["r²SCAN single point with band energies, 2 runs (14 atoms, 144 k-points): 11 s (bands at 1 k-point) and 16 s (bands at 35 k-points) on 4 vCPUs (Intel Xeon).", "r²SCAN single point with band energies, 5 runs (14 atoms, 144 k-points): from 7 s (bands at 132 k-points) to 19 s (bands at 249 k-points) on 16 vCPUs, summing to 68 s.", "BoltzTraP2, band interpolation and Boltzmann transport (14 atoms, 9 bands, 525 irreducible k-points): 13 s on 4 vCPUs (Intel Xeon).", "Together these used 21 vCPU-minutes."]}}